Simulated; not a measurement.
{"formula": "KAg2ScCl6", "space_group": "R3", "property": "spin–orbit splittings at the band edges", "method": {"name": "r²SCAN with spin–orbit coupling", "program": "dft", "known_error": "In our tests on 11 semiconductors with no atom heavier than tellurium, r²SCAN's split-off energies were typically 5% under the measured ones (in Carrier and Wei, arXiv:cond-mat/0403409), while its gaps are usually too narrow, and its spin splittings have had only one test against measurement (Sakano et al., arXiv:1205.3005)."}, "notes": ["The bands, and so the gap, were made self-consistent with spin–orbit coupling, with no atom moved.", "Coordinates of k are in the reciprocal axes of the conventional cell.", "The remaining notes are on the crystal's structure and ground state.", "r²SCAN+rVV10 puts Cu's and Ag's filled d levels too high, so such a compound's gap is typically 1 to 2 eV too narrow, and can close."], "values": {"r²SCAN_gap_without_the_coupling_eV": 2.85, "r²SCAN_gap_with_the_coupling_eV": 2.83, "valence_top_at": "near k = (0, 0.46, 0.85)", "conduction_bottom_at": "zone-boundary point k = (0.5, 0, 0.5)", "valence_spin_splitting_meV": 5, "valence_spin_splitting_coefficient_α_eV_Å": 0.11, "conduction_spin_splitting_meV": 0, "conduction_spin_splitting_coefficient_α_eV_Å": "under 0.05"}, "structure": {"cell": {"a": 6.856, "c": 18.675}, "sites": [["K", "3a", 0, 0, 0], ["Ag", "3a", 0, 0, 0.189], ["Ag", "3a", 0, 0, 0.7115], ["Sc", "3a", 0, 0, 0.517], ["Cl", "9b", 0.0008, 0.3064, 0.4433], ["Cl", "9b", 0.0738, 0.714, 0.2662]], "relaxed_in": "r²SCAN+rVV10", "starting_structure": "a calculated one from the Alexandria database"}, "ground_state": {"method": "r²SCAN+rVV10", "program": "dft", "energy_above_hull_meV_per_atom": 40, "magnetic_order": "none"}, "notes_on_the_results": {"notes": ["Without the coupling, the conduction edge at the zone-boundary point k = (0.5, 0, 0.5) has three levels within 261 meV. With it, the second pair of levels there lies 142 meV higher than the first, and the third 262 meV higher. The closest fit to one threefold level has a split-off energy of 20 meV. That doesn't count as a value, since unrelated levels can fit so small an energy by chance.", "Without the coupling, the valence edge isn't a threefold level that lies clear of the other bands, so it gets no split-off energy.", "Spins at the valence edge: the band's two branches lie 5.1 meV apart. The edge lies 0.066 Å⁻¹ from the zone-boundary point k = (0, 0.5, 1), where time reversal makes them meet, and 1.2 meV higher than the band there. Near that point they part by 2αk, with a linear coefficient α of 0.11 eV Å roughly along [1 −3 2], 0.07 roughly along [3 1 0], and next to nothing at right angles to both. The edge was found in a direction in which α is under 0.05 eV Å. The spins mix Rashba's pattern with Dresselhaus's. Their component along any one axis makes up at most 73% of their squared length, with each direction of k weighted by its splitting squared. The points that are equivalent to it, or nearly, have other axes, and over them all the share is 50%. Rashba's pattern makes up 33% of the spins' squared length, with the same weights.", "Spins at the conduction edge: the band's two branches lie within 1 meV of each other. Near the zone-boundary point k = (0.5, 0, 0.5) they have no splitting that is linear in k, or one with a coefficient under 0.05 eV Å. The fit gives about 0.029, which is too small to be resolved here."]}, "run_times": {"this_property": ["r²SCAN single point, 2 runs (10 atoms): 13 s (50 k-points) and 25 s (196 k-points) on 4 vCPUs (Intel Xeon).", "r²SCAN single point with band energies, 2 runs (10 atoms, 50 k-points): 20 s (bands at 21 k-points) and 21 s (bands at 42 k-points) on 4 vCPUs (Intel Xeon).", "r²SCAN+SOC single point with band energies (10 atoms, 50 k-points, with a search for the band edges over many further k-points): 52 s on 16 vCPUs (Intel Xeon).", "Together these used 19 vCPU-minutes."]}}